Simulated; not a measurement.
{"material": "amorphous SiO₂/largely crystalline HfO₂ with an oxide layer of 50% Ta and 50% V", "family": "dipole layers between amorphous silica and largely crystalline hafnia", "design": {"dopant": "Ta", "codopant": "V", "share": 50}, "added_cations_1e14_per_cm2": {"Ta": 3.63, "V": 3.63}, "method": "Learned potentials made this structure. NEP89 quenched the two films, and PET-MAD relaxed them, and then, with every mass set to 25 u, melted the middle of the stack at 5000 K, held it at 3200 K for 4.5 ps, cooled it to 1400 K in 9 ps and then to 100 K, and relaxed it. r²SCAN at 500 eV (PAW, Γ point, dipole correction) then relaxed it for up to 12 steps, towards 0.12 eV/Å. Atoms tagged 0 stayed where the potentials put them, and those tagged 2 moved as one body. The undoped stacks' and crystalline oxides' values were calculated beforehand in the DFT code, with the same PAW files. A threshold shift is the vacuum step of a blank, which is the same stack with a layer of HfO₂, less this stack's.", "check_against_measurements": "This method missed its check: for six elements, differences between mean shifts were 0.32 V off, where 0.25 was allowed and predicting no change gives 0.44. That supports a large change's direction, and not its size. The other quantities are unchecked. No measured shift was compared for V.", "limits": "There is no silicon channel, gate metal or fixed charge, and the layer was put at the interface by hand. The potentials have no explicit long-range electrostatics. PET-MAD's energies favour large dipoles more than r²SCAN's do, so it probably exaggerates differences between layers. The slab's free faces can set its gap. The melt's height is fixed by an assumed volume for each oxide, which the added thickness mostly repeats.", "note": "This is one small glass. Its step scatters from glass to glass by 0.6 to 1.2 V, depending on the layer, so only the mean of many is a prediction. A state's shares are as the DFT code divides it among the atoms, and another division would give other shares.", "zero_of_the_shifts": "The blank only adds HfO₂ to HfO₂, which should shift nothing, yet its vacuum step lies 0.26 ± 0.05 V from that of the stack with no layer, for an unknown cause. So the zero of these shifts is unsure by about that much, and those from the blank were mostly more negative than the measured ones.", "threshold_shift_of_all_cells_V": {"mean": -0.324, "standard_error": 0.056, "cells": 124, "mean_from_the_stack_with_no_layer": -0.07}, "r2SCAN": {"vacuum_step_hafnia_less_silica_eV": -1.844, "slab_gap_eV": 1.78, "highest_filled_state_shares": {"O": 0.94, "Si": 0.01, "Hf": 0.01, "Ta": 0.03, "V": 0.02}, "lowest_empty_state_shares": {"O": 0.25, "Si": 0.0, "Hf": 0.03, "Ta": 0.0, "V": 0.72}, "threshold_shift_V": 0.343, "largest_force_left_eV_per_angstrom": 0.104, "dopants": {"Ta": {"effective_coordination_number": 4.68, "oxygen_bond_angstrom": 1.914, "share_of_its_oxygens_on_Si": 0.3, "share_of_its_oxygens_on_Hf": 0.55}, "V": {"effective_coordination_number": 4.32, "oxygen_bond_angstrom": 1.751, "share_of_its_oxygens_on_Si": 0.22, "share_of_its_oxygens_on_Hf": 0.5}}, "Si_O_Si_bridges": 41, "oxygens_on_one_Si": 14, "O_O_bonds": 0}, "structure_from_the_learned_potentials": {"cell_angstrom": [10.5, 10.5, 30.0], "elements": "O Si O O O O Si O O O Si O O O Si O O Si O Si O Si O O O Si O Si Si O Si Si O O O O Si O O O O O Si O O O O O Si Si Si Si O O O O O O O O Si O O Si Si Si O O Si O Si O O Hf O Hf Hf Hf Hf O Hf O Hf Hf O O Hf O Hf O Hf O Hf O O Hf O O O Hf O Hf O O O O O O O O O O Hf O O O O O O O O O O O Hf Hf Hf O Hf O O Hf O O O O Hf O Hf O Hf O O O O Ta O O O O V Ta O O O V O O O O O V O O O Ta O V O O Ta O", "tags": "0101000010011010010001010111010000100011110111101101010110111110100100111122112212211212121122221111122122211221212221111222122111121211122221211111111111111111111111111111", "positions_angstrom": [[2.121, 7.28, 5.244], [6.28, 8.669, 9.985], [10.264, 1.556, 7.979], [2.2, 3.734, 12.717], [2.691, 8.242, 7.734], [8.355, 8.876, 6.799], [4.831, 10.38, 6.128], [0.05, 10.174, 6.019], [4.861, 9.257, 10.47], [6.27, 8.581, 8.367], [0.687, 0.964, 6.756], [8.533, 3.104, 14.444], [1.201, 2.53, 10.12], [10.127, 7.461, 5.616], [2.283, 9.773, 12.66], [0.096, 8.623, 8.031], [5.405, 4.219, 6.394], [5.123, 6.052, 10.127], [1.073, 3.748, 7.584], [0.381, 2.865, 8.739], [3.674, 9.359, 5.55], [8.728, 3.09, 10.46], [3.021, 3.514, 5.721], [6.304, 7.122, 10.457], [0.8, 4.905, 5.26], [6.237, 5.692, 16.602], [6.365, 3.252, 13.011], [1.774, 5.227, 13.259], [0.868, 6.426, 5.828], [5.176, 4.906, 11.272], [1.425, 3.586, 6.009], [3.498, 0.993, 8.351], [4.831, 1.484, 5.654], [4.603, 10.494, 7.72], [7.416, 9.626, 10.673], [6.742, 6.724, 6.637], [9.913, 8.779, 6.569], [4.023, 2.496, 7.953], [3.398, 0.822, 9.946], [1.163, 7.214, 9.839], [7.756, 1.003, 12.782], [8.185, 1.576, 10.244], [6.857, 8.356, 6.881], [3.667, 6.716, 10.273], [7.505, 4.07, 10.734], [9.545, 3.667, 9.212], [2.348, 8.674, 11.498], [1.055, 6.288, 7.447], [2.275, 7.638, 15.019], [6.566, 4.468, 11.976], [1.317, 7.613, 8.337], [7.314, 2.199, 13.819], [0.813, 2.128, 5.606], [6.584, 8.33, 13.313], [2.126, 0.716, 7.498], [1.505, 3.992, 18.589], [0.348, 2.311, 13.93], [6.137, 9.443, 5.885], [9.724, 3.013, 11.752], [3.716, 0.057, 12.51], [4.42, 0.189, 11.047], [1.227, 0.461, 12.284], [2.616, 6.178, 14.294], [5.452, 5.758, 7.008], [7.303, 0.657, 11.243], [3.242, 7.932, 6.216], [4.287, 6.706, 6.401], [5.062, 6.514, 17.49], [4.372, 2.923, 6.41], [5.309, 5.519, 8.614], [2.297, 7.18, 10.949], [6.459, 1.612, 15.058], [4.445, 2.052, 20.679], [8.064, 5.962, 19.355], [2.594, 3.462, 22.734], [4.345, 4.876, 23.22], [5.664, 2.182, 16.728], [9.594, 3.165, 20.701], [4.344, 10.123, 23.234], [6.099, 5.988, 22.94], [6.24, 8.648, 20.61], [9.593, 3.458, 22.738], [0.844, 4.873, 23.22], [2.648, 8.28, 20.645], [4.274, 4.653, 21.123], [2.594, 0.736, 22.938], [9.581, 8.576, 20.633], [4.343, 8.749, 24.706], [0.753, 0.567, 19.299], [7.84, 3.5, 24.693], [4.146, 0.356, 19.417], [6.211, 5.194, 19.385], [9.595, 2.207, 24.322], [2.594, 8.71, 22.75], [4.341, 3.504, 24.691], [0.845, 10.121, 23.234], [6.206, 0.06, 19.713], [4.549, 7.18, 20.765], [0.888, 2.095, 20.698], [0.763, 5.74, 19.383], [7.481, 8.286, 18.85], [7.846, 4.874, 23.224], [0.844, 6.308, 24.751], [2.67, 1.707, 18.999], [4.345, 1.065, 24.751], [6.092, 3.463, 22.736], [6.092, 8.711, 22.751], [0.914, 4.604, 21.072], [3.866, 4.14, 18.865], [0.845, 1.064, 24.752], [0.847, 3.502, 24.691], [1.01, 7.296, 15.957], [2.595, 7.455, 24.33], [4.795, 8.679, 18.883], [7.85, 6.307, 24.754], [9.594, 0.73, 22.943], [6.096, 0.736, 22.94], [0.784, 7.323, 20.749], [7.602, 2.102, 20.98], [9.722, 9.655, 18.902], [2.405, 9.698, 19.22], [9.596, 5.986, 22.936], [9.593, 8.707, 22.749], [4.344, 6.309, 24.75], [5.985, 3.499, 20.631], [7.843, 10.121, 23.236], [6.095, 2.212, 24.321], [7.856, 4.548, 21.097], [2.676, 3.212, 20.474], [7.976, 9.843, 21.124], [8.713, 7.116, 14.62], [2.595, 2.212, 24.32], [2.604, 6.68, 19.114], [2.593, 5.988, 22.935], [7.941, 7.234, 20.918], [4.265, 9.735, 21.136], [9.636, 6.773, 16.335], [7.845, 1.062, 24.756], [9.596, 7.454, 24.33], [0.845, 8.749, 24.706], [6.096, 7.457, 24.331], [3.743, 2.466, 16.497], [7.84, 8.748, 24.707], [9.836, 6.905, 18.522], [0.7, 9.877, 21.097], [4.929, 8.82, 17.026], [9.317, 1.589, 19.38], [6.049, 4.106, 16.608], [6.463, 2.424, 18.78], [3.559, 8.195, 15.871], [8.222, 9.382, 17.666], [0.956, 2.353, 12.133], [9.51, 4.544, 19.255], [1.685, 6.124, 11.956], [6.022, 6.336, 15.14], [7.539, 1.189, 19.496], [1.291, 3.594, 15.744], [1.998, 8.912, 14.008], [7.759, 0.536, 17.638], [6.641, 8.884, 16.484], [9.692, 4.742, 16.17], [10.16, 3.761, 14.815], [0.202, 5.031, 13.759], [4.742, 0.225, 17.355], [7.676, 6.11, 17.25], [2.009, 2.742, 17.197], [0.851, 1.298, 17.351], [7.145, 6.974, 13.915], [9.227, 8.844, 16.488], [5.739, 1.108, 11.15], [4.376, 5.874, 19.262], [7.283, 5.704, 12.717]]}, "structure_after_r2SCAN": {"cell_angstrom": [10.5, 10.5, 30.0], "elements": "O Si O O O O Si O O O Si O O O Si O O Si O Si O Si O O O Si O Si Si O Si Si O O O O Si O O O O O Si O O O O O Si Si Si Si O O O O O O O O Si O O Si Si Si O O Si O Si O O Hf O Hf Hf Hf Hf O Hf O Hf Hf O O Hf O Hf O Hf O Hf O O Hf O O O Hf O Hf O O O O O O O O O O Hf O O O O O O O O O O O Hf Hf Hf O Hf O O Hf O O O O Hf O Hf O Hf O O O O Ta O O O O V Ta O O O V O O O O O V O O O Ta O V O O Ta O", "tags": "0101000010011010010001010111010000100011110111101101010110111110100100111122112212211212121122221111122122211221212221111222122111121211122221211111111111111111111111111111", "positions_angstrom": [[2.121, 7.28, 5.244], [6.268, 8.631, 9.984], [10.264, 1.556, 7.979], [2.236, 3.783, 12.694], [2.691, 8.242, 7.734], [8.355, 8.876, 6.799], [4.831, 10.38, 6.128], [0.05, 10.174, 6.019], [4.842, 9.225, 10.45], [6.27, 8.581, 8.367], [0.687, 0.964, 6.756], [8.548, 2.959, 14.446], [1.23, 2.53, 10.112], [10.127, 7.461, 5.616], [2.328, 9.745, 12.697], [0.096, 8.623, 8.031], [5.405, 4.219, 6.394], [5.109, 5.999, 10.145], [1.073, 3.748, 7.584], [0.381, 2.865, 8.739], [3.674, 9.359, 5.55], [8.777, 3.045, 10.544], [3.021, 3.514, 5.721], [6.271, 7.09, 10.481], [0.8, 4.905, 5.26], [6.182, 5.619, 16.768], [6.328, 3.176, 13.066], [1.769, 5.241, 13.292], [0.868, 6.426, 5.828], [5.205, 4.796, 11.23], [1.425, 3.586, 6.009], [3.498, 0.993, 8.351], [4.831, 1.484, 5.654], [4.603, 10.494, 7.72], [7.398, 9.576, 10.707], [6.742, 6.724, 6.637], [9.913, 8.779, 6.569], [4.023, 2.496, 7.953], [3.392, 0.812, 9.95], [1.178, 7.204, 9.838], [7.672, 0.907, 12.853], [8.21, 1.542, 10.339], [6.857, 8.356, 6.881], [3.643, 6.621, 10.384], [7.613, 4.062, 10.898], [9.548, 3.632, 9.268], [2.343, 8.654, 11.529], [1.055, 6.288, 7.447], [2.3, 7.606, 15.076], [6.543, 4.406, 12.044], [1.317, 7.613, 8.337], [7.259, 2.114, 13.884], [0.813, 2.128, 5.606], [6.52, 8.3, 13.485], [2.126, 0.716, 7.498], [1.507, 3.815, 18.805], [0.494, 2.337, 13.961], [6.137, 9.443, 5.885], [9.806, 2.945, 11.809], [3.762, 0.021, 12.514], [4.423, 0.161, 11.029], [1.288, 0.454, 12.328], [2.663, 6.17, 14.31], [5.452, 5.758, 7.008], [7.289, 0.605, 11.284], [3.242, 7.932, 6.216], [4.287, 6.706, 6.401], [5.032, 6.407, 17.718], [4.372, 2.923, 6.41], [5.309, 5.519, 8.614], [2.264, 7.154, 10.992], [6.414, 1.582, 15.167], [4.481, 1.897, 20.884], [8.077, 5.818, 19.489], [2.616, 3.258, 22.976], [4.366, 4.672, 23.462], [5.558, 2.12, 16.824], [9.591, 2.995, 20.926], [4.366, 9.919, 23.475], [6.121, 5.784, 23.182], [6.267, 8.503, 20.833], [9.615, 3.254, 22.98], [0.866, 4.669, 23.462], [2.658, 8.114, 20.872], [4.296, 4.488, 21.355], [2.616, 0.532, 23.179], [9.578, 8.401, 20.916], [4.365, 8.545, 24.947], [0.758, 0.39, 19.55], [7.862, 3.296, 24.935], [4.182, 0.214, 19.639], [6.232, 5.039, 19.598], [9.617, 2.003, 24.564], [2.615, 8.506, 22.992], [4.363, 3.3, 24.933], [0.867, 9.918, 23.475], [6.281, -0.048, 19.907], [4.577, 7.024, 20.958], [0.895, 1.919, 20.93], [0.77, 5.577, 19.579], [7.504, 8.079, 19.079], [7.868, 4.67, 23.465], [0.866, 6.104, 24.993], [2.677, 1.547, 19.222], [4.367, 0.861, 24.992], [6.113, 3.26, 22.978], [6.114, 8.507, 22.992], [0.951, 4.43, 21.29], [3.885, 3.962, 19.095], [0.867, 0.86, 24.994], [0.869, 3.298, 24.933], [0.987, 7.23, 15.939], [2.617, 7.251, 24.571], [4.838, 8.602, 19.084], [7.872, 6.104, 24.996], [9.616, 0.527, 23.184], [6.118, 0.532, 23.182], [0.772, 7.149, 20.938], [7.608, 1.915, 21.117], [9.731, 9.466, 19.161], [2.432, 9.543, 19.467], [9.618, 5.782, 23.178], [9.614, 8.503, 22.99], [4.366, 6.105, 24.991], [6.004, 3.346, 20.865], [7.865, 9.917, 23.477], [6.117, 2.008, 24.562], [7.858, 4.353, 21.335], [2.676, 3.051, 20.695], [7.964, 9.608, 21.405], [8.633, 7.036, 14.764], [2.617, 2.008, 24.561], [2.621, 6.514, 19.355], [2.615, 5.784, 23.177], [7.995, 7.02, 21.109], [4.308, 9.566, 21.358], [9.658, 6.618, 16.414], [7.867, 0.858, 24.997], [9.618, 7.25, 24.571], [0.867, 8.545, 24.947], [6.118, 7.253, 24.573], [3.646, 2.338, 16.592], [7.862, 8.544, 24.949], [9.891, 6.668, 18.573], [0.729, 9.692, 21.342], [4.909, 8.727, 17.22], [9.335, 1.487, 19.538], [5.93, 4.039, 16.731], [6.461, 2.35, 18.874], [3.536, 8.12, 16.023], [8.276, 9.193, 17.916], [1.059, 2.347, 12.107], [9.515, 4.398, 19.505], [1.555, 6.18, 12.031], [5.961, 6.309, 15.328], [7.526, 1.132, 19.544], [1.113, 3.346, 16.017], [2.083, 8.899, 14.067], [7.854, 0.361, 17.834], [6.629, 8.746, 16.744], [9.618, 4.62, 16.228], [10.154, 3.627, 14.877], [0.262, 4.968, 13.915], [4.754, 0.148, 17.562], [7.638, 5.972, 17.409], [1.95, 2.53, 17.416], [0.86, 1.043, 17.589], [7.062, 6.926, 14.069], [9.225, 8.682, 16.701], [5.742, 1.081, 11.117], [4.392, 5.704, 19.48], [7.114, 5.67, 12.856]]}, "run_times": ["melt and quench of 2 cells with the learned potential PET-MAD, 64 runs (172 atoms): 1,992 to 7,139 s each on 4 vCPUs (AMD EPYC, Intel Xeon).", "r²SCAN relaxation, 128 runs (172 atoms): 123 to 1,000 s each on 16 vCPUs (AMD EPYC, Intel Xeon).", "HSE06 single point, 4 runs (172 atoms): 624 to 1,039 s each on 16 vCPUs (AMD EPYC, Intel Xeon)."]}